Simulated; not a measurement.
{"formula": "W2Mn3Fe", "space_group": "P6_3/mmc", "property": "magnetic moments under pressure", "method": {"name": "r²SCAN, from cells of slightly less and more volume with the shape and atoms relaxed, at 0 K", "program": "dft", "known_error": "In our tests of r²SCAN on three strongly magnetic metals, the net moment's fall with pressure was within 12% of the measured one in two of them, but three times too small in YFe₂, and in 29 crystals whose d ln m/d ln V was 1 or more, another meta-GGA found no magnetic order in half, and typically differed by a factor of two in the rest."}, "notes": ["r²SCAN can give V, Cr or Mn moments that are too large, or that the real metal lacks, and may then make it far too soft. In one test, on ten metals in which a third or more of the atoms were of those elements and had at least 1 μB, three bulk moduli were 24 to 43% below the measured ones, and the rest within 18%.", "The values leave out spin–orbit coupling.", "The remaining notes are on the crystal's structure and ground state.", "r²SCAN puts the magnetic metals Cr, Fe and Co too low in energy beside many of their compounds, so one that has been made can seem unstable, most of all where that element is among its competing phases.", "A non-collinear magnetic order, of which none was calculated, may be lower.", "r²SCAN can give a metal moments that are too large, or that the real one lacks, and can choose the wrong order."], "caution": "The crystal's structure or ground state is in some doubt; see the notes after the results.", "structure": {"cell": {"a": 4.795, "c": 7.83}, "sites": [["W", "4f", "1/3", "2/3", 0.0647], ["Mn", "6h", 0.8301, 0.6602, 0.25], ["Fe", "2a", 0, 0, 0]], "relaxed_in": "r²SCAN", "starting_structure": "a calculated one from the Open Quantum Materials Database"}, "values": {"log_moment_slope_with_log_volume": 2.31, "hydrostatic_bulk_modulus_GPa": 177}, "ground_state": {"method": "r²SCAN", "program": "dft", "energy_above_hull_meV_per_atom": 118, "magnetic_order": "antiferromagnetic", "kind_of_order_is_decided_in_this_method": false}, "notes_on_the_results": {"notes": ["With 2% less and more volume (steps of 0.02 in ln V), and the shape and atoms relaxed, in the same magnetic order, the pressure changes by +3.69 and −3.38 GPa, which is a bulk modulus of 177 GPa. Each 1% of volume changes a by 0.37% and c by 0.27%.", "The integral of the spin density's size, which is 1.72 μB per atom, changes by −4.76% when squeezed and by +4.50% when stretched, so d ln m/d ln V is 2.31.", "The remaining notes are on the crystal's structure and ground state.", "The magnetic order is undecided, since the lowest states are too close to rank with confidence.", "In its magnetic order, a distortion strains the crystal by up to 0.9% and shifts atoms by up to 0.09 Å, which is averaged out in the structure that is given."]}, "run_times": {"this_property": ["r²SCAN relaxation in a fixed cell, 7 runs (24 atoms, 300 k-points, spin-polarised): from 75 s (2 steps) to 5.1 min (7 steps) on 16 vCPUs, summing to 24 min."]}}